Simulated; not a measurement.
{"formula": "Ca2MgCrN4", "space_group": "Pmn2_1", "property": "electric field gradients and quadrupole couplings", "method": {"name": "r²SCAN", "program": "dft", "known_error": "In our tests on 74 crystals, 83 quadrupole couplings of various elements lay typically 10% from the measured ones, and within 25% four times in five, though small ones can be far off."}, "notes": ["The gradients are for atoms at rest. Vzz is the tensor's principal value of largest size. A coupling is the size of eQVzz/h, for the isotope's tabulated quadrupole moment Q (Stone, IAEA, INDC(NDS)-0833, 2021). A site's number counts its element's sites in the structure's order.", "The remaining notes are on the crystal's structure and ground state.", "The gap in r²SCAN is typically 20 to 30% too narrow, by our tests."], "caution": "Some of these results are doubtful; see the notes after them.", "structure": {"cell": {"a": 6.875, "b": 6.209, "c": 5.384}, "sites": [["Ca", "4b", 0.2487, 0.1888, 0], ["Mg", "2a", 0, 0.3427, 0.4864], ["Cr", "2a", 0, 0.6689, 0.9769], ["N", "2a", 0, 0.4212, 0.1163], ["N", "2a", 0, 0.6287, 0.6652], ["N", "4b", 0.2193, 0.8111, 0.0455]], "relaxed_in": "r²SCAN", "starting_structure": "a calculated one from the Alexandria database"}, "values": {"sites": {"Ca": {"Vzz_1e21_V_per_m2": -3.39, "asymmetry": 0.21, "isotope": "43Ca", "quadrupole_coupling_size_MHz": 3.34, "highest_NQR_line_MHz": 0.713}, "Mg": {"Vzz_1e21_V_per_m2": 0.62, "asymmetry": 0.32, "isotope": "25Mg", "quadrupole_coupling_size_MHz": 3.0, "highest_NQR_line_MHz": 0.884}, "Cr": {"Vzz_1e21_V_per_m2": 2.89, "asymmetry": 0.69, "isotope": "53Cr", "quadrupole_coupling_size_MHz": 10.5, "highest_NQR_line_MHz": 5.64}, "N1": {"Vzz_1e21_V_per_m2": 0.54, "asymmetry": 0.92, "Vzz_axis": "towards a neighbouring Cr", "isotope": "14N", "quadrupole_coupling_size_MHz": 0.265, "highest_NQR_line_MHz": 0.26}, "N2": {"Vzz_1e21_V_per_m2": 0.89, "asymmetry": 0.25, "Vzz_axis": "at 30° to its shortest bond (to Cr)", "isotope": "14N", "quadrupole_coupling_size_MHz": 0.439, "highest_NQR_line_MHz": 0.356}, "N3": {"Vzz_1e21_V_per_m2": 1.62, "asymmetry": 0.62, "Vzz_axis": "at 29° to its shortest bond (to Cr)", "isotope": "14N", "quadrupole_coupling_size_MHz": 0.802, "highest_NQR_line_MHz": 0.725}}}, "ground_state": {"method": "r²SCAN", "program": "dft", "energy_above_hull_meV_per_atom": 106, "magnetic_order": "none"}, "notes_on_the_results": {"notes": ["By Löwdin's projections, N1's p orbital along the axis of Vzz holds 1.38 electrons, and the two across it 1.45 each on average; N2's p orbital along the axis of Vzz holds 1.36 electrons, and the two across it 1.44 each on average; N3's p orbital along the axis of Vzz holds 1.40 electrons, and the two across it 1.46 each on average. These counts move charge from anions to cations, so they compare only between sites with like neighbours, and to about 0.03 electron. In our tests an imbalance of under 0.2 electron followed the gradient poorly.", "Where the asymmetry is near 1, Vzz's sign and axis say little."]}, "run_times": {"this_property": ["r²SCAN single point with electric field gradients (16 atoms, 160 k-points): 25 s on 4 vCPUs (AMD EPYC).", "r²SCAN single point (16 atoms, 160 k-points): 36 s on 4 vCPUs (AMD EPYC).", "Together these used 4.1 vCPU-minutes."]}}